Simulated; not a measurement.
{"formula": "CaIn6Sn2", "space_group": "P-3m1", "property": "optical response and colour of a metal", "method": {"name": "r²SCAN", "program": "dft", "known_error": "In our tests on 21 metals, its reflectance near 633 nm missed the measured one by 4 percentage points in the median, but by 19 to 28 in copper, TiN and AuAl₂, and in an earlier test by 38 in VN."}, "notes": ["The spectrum is that of independent particles, without local fields or spin–orbit coupling. The free electrons' damping isn't calculated, but taken as 0.1 eV. The transitions between bands are smeared by 0.1 eV, and their lifetimes, which would smooth peaks and dips, are left out.", "A reflectance is a flat surface's at normal incidence, and the colour is that of its mirror reflection in daylight. They and ε are means over polarisations. The film is free-standing and has that mean ε, and the sunlight is AM1.5G. The sphere is far smaller than the wavelength, and a value for a range is a mean over photon energy.", "The lowest plasmon is taken as the first energy at which ε₁ rises through zero with an ε₂ under 2, or under 5 if that zero is sharp. The strongest peak of energy loss can lie far higher. Over 8 eV ε₁ often grazes zero, so the plasmon can be many eV wide, and another zero could have counted. Its energy hasn't been tested against measurement.", "The remaining notes are on the crystal's structure and ground state.", "r²SCAN puts grey tin, the reference for Sn, about 0.1 eV per atom too far below white tin, the metal (against the real difference in Mehl et al., arXiv:2010.07168). So a metal's formation energy can be about 0.1 eV too high for each Sn atom, as our fit to measured intermetallics also finds, with a wide scatter. That changes its energy above the hull only where elemental Sn is a competing phase."], "structure": {"cell": {"a": 5.378, "c": 9.604}, "sites": [["Ca", "1a", 0, 0, 0], ["In", "2c", 0, 0, 0.3428], ["In", "2d", "1/3", "2/3", 0.173], ["In", "2d", "1/3", "2/3", 0.5075], ["Sn", "2d", "1/3", "2/3", 0.8214]], "relaxed_in": "r²SCAN", "starting_structure": "a calculated one from the Alexandria database"}, "values": {"unscreened_plasma_energy_of_free_electrons_eV": 5.83, "least_unscreened_plasma_energy_over_polarisations_eV": 3.76, "polarisation_of_plasmon_and_onset": "across c", "lowest_plasmon_eV": 11.65, "interband_onset_eV": null, "reflectance_percent": {"450 nm": 82, "550 nm": 84, "633 nm": 84, "650 nm": 84}, "permittivity_at_633_nm": {"ε1": -35, "ε2": 24}, "interband_ε2": {"0.5 eV": 190, "0.75 eV": 117, "1 eV": 77, "1.25 eV": 66, "1.5 eV": 47, "2 eV": 22, "3 eV": 7.5, "5 eV": 2.1}, "plasmonic_quality_−ε1/ε2_at_633_nm": 1.5, "colour_CIELAB": {"L*": 93, "a*": 0, "b*": 1, "C*": 1}, "sunlight_absorbed_by_an_opaque_piece_percent": 17, "daylight_through_a_10_nm_film_percent": 14, "width_of_hyperbolic_range_eV": 0.0, "absorption_of_a_small_sphere_in_water_um2_per_um3": {"400 to 700 nm": 6.5, "700 to 1350 nm": 1.6}, "mean_interband_ε2_from_800_to_2500_nm": 91}, "ground_state": {"method": "r²SCAN", "program": "dft", "energy_above_hull_meV_per_atom": 65, "magnetic_order": "none"}, "notes_on_the_results": {"notes": ["The free electrons' plasma energy is 5.83 eV (6.6 across c and 3.8 along c). The plasmon is given for light polarised across c, where the crystal conducts best. With the transitions between bands, the lowest plasmon lies at 11.65 eV, where that polarisation's ε₁ rises through zero and ε₂, with the free electrons' part, is 0.13.", "For light polarised across c, the ε₂ of the transitions between bands is already over 1 at 0.3 eV, the lowest energy that is looked at, so no onset is given. A clear window, in which it stays under 1 just above the plasmon, is looked for only where the plasmon lies under 5 eV.", "The absorption of a small sphere of it in water has no strong, clear peak between 0.5 and 5 eV, but rises to 107 μm² per μm³ by 5 eV. The sphere's plasmon needs ε₁ near −3.5 and a small ε₂.", "From 0.3 eV, the lowest energy that is looked at, to 0.53 eV, ε₁ is negative for one polarisation and positive for another. But to count as hyperbolic it has to be larger in size than ε₂ in both, and no such range is 0.05 eV wide. Within that stretch it comes nearest at 0.36 eV, where ε is −281 + 318i across c and 86 + 230i along c."]}, "run_times": {"this_property": ["r²SCAN single point with independent-particle optics (9 atoms, 320 k-points, 134 bands, k·p interpolation between the k-points): 2.0 min on 4 vCPUs (AMD EPYC)."]}}